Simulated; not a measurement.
{"formula": "Nb3SBr7", "space_group": "P3m1", "property": "point defect", "of": {"defect": "Se on Br's site", "site": ["Br", "3d", 0.8308, 0.1692, 0.7324]}, "method": {"name": "HSE06 supercell at one k-point, with the atoms held where r²SCAN+rVV10 left them after a search in PBEsol, and corrected for its size", "program": "VASP 6.6.1, with our DFT code for the band gap and the permittivities, and pydefect 0.10.1 for the correction"}, "notes": ["Only the nearest neighbours are listed, so longer bonds may be left out."], "caution": "Some of these results are doubtful; see the notes after them.", "values": {"host_band_gap_eV": 1.6, "stable_charges": [0, -1], "transition_levels": [{"charges": "0/-1", "above_valence_band_eV": 1.0, "below_conduction_band_eV": 0.61}]}, "structure": {"cell": {"a": 7.114, "c": 6.32}, "sites": [["Nb", "3d", 0.1347, 0.8653, 0], ["S", "1a", 0, 0, 0.2729], ["Br", "1b", "1/3", "2/3", 0.7775], ["Br", "3d", 0.5017, 0.4983, 0.2283], ["Br", "3d", 0.8308, 0.1692, 0.7324]], "relaxed_in": "r²SCAN+rVV10", "starting_structure": "a calculated one from the Materials Project"}, "ground_state": {"method": "r²SCAN+rVV10", "program": "our DFT code", "energy_above_hull_meV_per_atom": 0, "magnetic_order": "none"}, "notes_on_the_results": {"notes": ["Charges from +1 to −1 were calculated, in a supercell of 55 atoms whose images lie 9.5 Å apart. There, at one mean-value k-point, away from Γ, VASP relaxed ten defect structures with PBEsol, and then, with r²SCAN+rVV10, the best at each charge that the defect held. A relaxation stops, often at its first step in the second functional, once it is predicted to gain under 4 meV more in the first or 8 meV in the second, and that gain is counted. One that runs out of steps may have up to 50 meV left. The size correction (after Kumagai and Oba) uses a static permittivity of 5.2 to 9.4 by axis. Of three sites it is on the one that is lowest at a charge of −1, by 0.42 and 0.51 eV in PBEsol. Its other charges were started only there, and on another site its levels may differ.", "VASP then ran HSE06 on three of the defect's structures and on the perfect cell, with the atoms held. Those are the states that were stable in r²SCAN or might become so, and the hybrid hasn't tested any other charge. The valence-band top is the perfect cell's highest level, moved by r²SCAN's step from its k-point to the true top, and the gap of 1.6 eV is HSE06's by our DFT code.", "As the Fermi level rises through the gap, the defect's charge goes from 0 to −1. (0/−1) lies 1.00 eV above the valence-band top and 0.61 eV below the conduction-band bottom. No positive state was found to be stable in the gap (though the crossing (+1/0) lies only 0.10 eV inside the valence band).", "Counting from the valence-band top, the study from r²SCAN+rVV10's energies, in the same gap, has (+1/0) at 0.11 eV; (0/−1) at 0.97 eV.", "At a charge of −1, it has 2 Nb at 2.48 Å, where Br had 2 Nb at 2.55 Å. At a charge of 0, with one unpaired electron and 86% of the atoms' spin on two Nb, it has 2 Nb at 2.47 Å, where Br had 2 Nb at 2.55 Å.", "At a charge of −1, HSE06 leaves a force of 0.7 eV/Å, net of any in the perfect cell, on an atom, so that state might gain up to some tenths of an eV by relaxing.", "The remaining notes are on the crystal's structure and ground state.", "At its size, the gap in r²SCAN+rVV10 is typically 20 to 40% too narrow, by our tests, and can be under half the real one."], "on_the_method": {"known_error": "Only two deep acceptors' levels were checked, which were 0.06 and 0.13 eV deeper than measured."}}, "run_times": {"this_property": ["Our DFT code, r²SCAN single point, 2 runs (11 atoms): 9 s (48 k-points) and 15 s (162 k-points) on 4 vCPUs (AMD EPYC).", "Our DFT code, r²SCAN single point with band energies (11 atoms, 5×5×5 k-mesh, bands at 75 k-points): 10 s on 16 vCPUs (AMD EPYC).", "Our DFT code, r²SCAN single point with band energies (11 atoms, 5×5×5 k-mesh, bands at 29 k-points): 16 s on 4 vCPUs (AMD EPYC).", "Our DFT code, HSE06 single point with band energies (11 atoms, 80 k-points, bands at 1 k-point): 41 s on 16 vCPUs (AMD EPYC).", "Our DFT code, r²SCAN single point with band energies (11 atoms, 80 k-points, bands at 4 k-points): 9 s on 4 vCPUs (AMD EPYC).", "Our DFT code, r²SCAN DFPT Γ-point phonons, permittivity and Born charges with their ground state (11 atoms, 5×5×5 k-mesh, further k-points of its own for the field's response): 40 s on 16 vCPUs (AMD EPYC).", "pydefect, finite-size charge corrections, 12 runs: 2 to 3 s each on 4 vCPUs (AMD EPYC), summing to 34 s.", "Its runs, timed or not, include those on the perfect crystal, and the semilocal search for the defect's structures."]}}